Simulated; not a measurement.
{"formula": "Ti5Pt4Ga", "space_group": "P4/mmm", "property": "orbital make-up of the electronic states", "method": {"name": "r²SCAN, with Löwdin's projections of the states", "program": "our DFT code", "known_error": "In our tests on 61 crystals, our DFT code and VASP agreed within 0.05 eV on a centre and 1 point on a share nine times in ten, but another choice of orbitals often changes a share by 10 to 60% of itself, and typically moves a centre by 0.1 eV, or by 0.3 for an early metal's d and 0.7 for a metal's p."}, "notes": ["Our DFT code projects the states on free atoms' orbitals, made orthogonal by Löwdin's method, and our own script averages over energy, so counts and shares are approximate.", "A shell's centre is the mean energy of the middle 80% of its filled states, over all its element's atoms, and its marks are the means around their 10% and 90% points. Its count includes its share of the bonds, so a formally empty shell has one too.", "Energies are from the Fermi level, and states are counted down to −12 eV, or −17 for Ti 3d, Ga 4s and Ga 4p. A shell may have gaps between its marks, so its centre is a mean and needn't be a level. Weight in a distant band can pull a mark far out, and the centre too.", "Densities of states are of both spins, and are converged to about 5%, except beside narrow peaks and in dips. Those at the Fermi level are averaged over about 0.1 eV, so beside a steep edge they take in its tail.", "The rest of the states lies in shells that aren't named, such as most elements' outer s, or in no orbital, as between the atoms. Most metals' empty p shells aren't projected on, so their neighbours' counts and shares take in part of that weight.", "These states are calculated without spin–orbit coupling, which would split Pt 5d.", "The remaining notes are on the crystal's structure and ground state.", "r²SCAN can give a metal moments that are too large, or that the real one lacks, and can choose the wrong order."], "caution": "The crystal's structure or ground state is in some doubt; see the notes after the results.", "values": {"filled_shells": {"Ti 3d": {"electrons_per_atom": 2.9, "centre_eV": -2.1, "lower_mark_eV": -5.4, "upper_mark_eV": -0.3}, "Pt 5d": {"electrons_per_atom": 8.9, "centre_eV": -4.2, "lower_mark_eV": -5.8, "upper_mark_eV": -2.3}, "Ga 4s": {"electrons_per_atom": 1.1, "centre_eV": -6.98, "lower_mark_eV": -9.7, "upper_mark_eV": -3.2}, "Ga 4p": {"electrons_per_atom": 2.5, "centre_eV": -3.31, "lower_mark_eV": -7.6, "upper_mark_eV": -1.2}}, "states_at_the_fermi_level_per_eV_per_atom": 0.54, "mean_states_per_eV_per_atom_in_ranges_from_the_fermi_level": {"−1.5 to 0 eV": 0.71, "−0.3 to 0 eV": 0.57, "0 to 0.3 eV": 0.6, "0 to 1.5 eV": 0.97}, "shares_at_the_fermi_level_percent": {"Ti 3d": 72, "Pt 5d": 16, "Ga 4p": 2, "the rest": 9}, "states_at_the_fermi_level_per_eV_per_atom_of_its_element": {"Ti 3d": 0.77, "Pt 5d": 0.21, "Ga 4s": 0.024, "Ga 4p": 0.12}}, "structure": {"cell": {"a": 2.816, "c": 19.486}, "sites": [["Ti", "1a", 0, 0, 0], ["Ti", "2g", 0, 0, 0.1991], ["Ti", "2g", 0, 0, 0.3973], ["Pt", "2h", 0.5, 0.5, 0.0992], ["Pt", "2h", 0.5, 0.5, 0.2985], ["Ga", "1d", 0.5, 0.5, 0.5]], "relaxed_in": "r²SCAN", "starting_structure": "a calculated one from the Alexandria database"}, "ground_state": {"method": "r²SCAN", "program": "our DFT code", "energy_above_hull_meV_per_atom": 26, "magnetic_order": "antiferromagnetic", "kind_of_order_is_decided_in_this_method": false}, "notes_on_the_results": {"notes": ["Within 1.5 eV of the Fermi level the density of states, per eV and atom and averaged over about 0.1 eV, is highest (1.54) at +1.20 eV. Within 1.5 eV of the Fermi level it is lowest (0.54) at the Fermi level.", "The remaining notes are on the crystal's structure and ground state.", "The magnetic order is undecided, since the lowest states are too close to rank with confidence."]}, "run_times": {"this_property": ["Our DFT code, r²SCAN single point with density of states (20 atoms, 507 k-points, 1,587-point k-mesh for the density of states, spin-polarised): 1.8 min on 16 vCPUs (AMD EPYC)."]}}